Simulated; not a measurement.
{"formula": "Th2Ge", "space_group": "I4/mcm", "property": "surface energy and work function", "of": {"face": "(1 0 0)", "termination": "Th, with Ge at 1.21 Å beneath it as cut"}, "method": {"name": "r²SCAN on a slab", "program": "dft", "known_error": "In our r²SCAN tests, work functions were 0.2 eV too low on average and up to 0.7 (37 faces of 16 crystals), and five elements' mean surface energies within 21% of measurement; compounds' are untested."}, "notes": ["The surface stress is rough: in our test on one face of a metal, it went from 0.8 to 1.9 N/m with the mesh and the thickness.", "The cut breaks 26.5 Th–Th (3.54 to 3.93 Å) and 17.7 Th–Ge (3.17 Å) bonds per nm², for the two new faces together.", "The slab is bare and stoichiometric. A learned potential (PET-OMat) chose its cut and starting positions, from which r²SCAN relaxed it. A reconstruction may have been missed, and no other thickness was tried.", "The values leave out spin–orbit coupling."], "structure": {"cell": {"a": 7.429, "c": 6.084}, "sites": [["Th", "8h", 0.1636, 0.6636, 0], ["Ge", "4a", 0, 0, 0.25]], "relaxed_in": "r²SCAN", "starting_structure": "a calculated one from the Materials Project", "slab": {"atoms": 24, "thickness_A": 14.9, "surface_cell": {"a": 6.08, "b": 7.43, "gamma": 90.0}}}, "values": {"surface_energy_J_per_m2": 1.64, "work_function_eV": 2.7, "tensile_surface_stress_averaged_over_directions_N_per_m": 0.7, "outer_atoms_move_out_from_slab_middle_A": {"Th": -0.25}}, "ground_state": {"method": "r²SCAN", "program": "dft", "energy_above_hull_meV_per_atom": 0, "magnetic_order": "none"}, "run_times": {"this_property": ["The learned potential PET-OMat, first guess at the structure, which DFT may not use (6 atoms): 11 s on 4 vCPUs (AMD EPYC).", "The learned potential PET-OMat, screening and relaxations of candidate slabs, 4 runs (at most 112 atoms): from 26 s (1 face) to 1.9 min (13 faces) on 16 vCPUs (AMD EPYC), summing to 3.5 min.", "r²SCAN relaxation in a fixed cell, 2 runs (18 atoms, 36 k-points, cell with vacuum): 80 s (5 steps) and 2.8 min (6 steps) on 4 vCPUs (Intel Xeon).", "r²SCAN single point (18 atoms, 81 k-points, cell with vacuum): 22 s on 16 vCPUs (AMD EPYC).", "r²SCAN single point, 2 runs (6 atoms): 22 s (1,053 k-points) and 24 s (1,134 k-points) on 4 vCPUs (AMD EPYC 9R45).", "r²SCAN single point (18 atoms, 81 k-points, cell with vacuum): 4 s on one H100 GPU.", "r²SCAN relaxation in a fixed cell (24 atoms, 30 k-points, cell with vacuum, 4 steps): 32 s on 16 vCPUs (AMD EPYC).", "r²SCAN single point (24 atoms, 72 k-points, cell with vacuum): 37 s on 16 vCPUs (AMD EPYC).", "r²SCAN single point (6 atoms, 1,296 k-points): 41 s on 4 vCPUs (AMD EPYC).", "Together these used 1.7 vCPU-hours and 4 s of an H100.", "These runs were for 3 cuts of its faces together."]}}